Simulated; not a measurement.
{"formula": "TiCo2Ni", "space_group": "P4/mmm", "property": "magnetic ground state among collinear orders", "method": {"name": "r²SCAN", "program": "dft", "known_error": "On metals of V to Ni other than oxides and halides in our tests, it told rightly whether a magnet has a net moment or is an antiferromagnet in 82 of 96, made strong magnets' net moments 14% too large on average, and gave moments to 13 of 22 that have no magnetic order. Its competing phases and elements may have used any of our builds. Put on one zero, their energies agreed within 0.13 meV per atom in nine of ten, but about one magnetic run in fifty ended in another state."}, "notes": ["The moments are spins alone, and a site's is that within a sphere whose radius is about 0.4 of its atom's shortest bond.", "Moments that are too large can reverse the polarisation's sign, as they do in iron.", "r²SCAN puts the magnetic metals Cr, Fe and Co too low in energy beside many of their compounds, so one that has been made can seem unstable, most of all where that element is among its competing phases.", "In our tests r²SCAN made most magnetic metals' net moments too large, a few by over half. A weak moment can be several times too large, and even a large one may not be real."], "caution": "Some of these results are doubtful; see the notes after them.", "values": {"magnetic_order": "ferrimagnetic", "kind_of_order_is_decided_in_this_method": true, "net_moment_μB_per_formula_unit": 1.81, "magnetisation_T": 0.46, "site_moments_μB": {"Ti": -0.51, "Co": 1.36}, "spin_polarisation_at_fermi_level_percent": -88, "list_of_orders": [{"order": "the ground state's order (spins opposed in none of the Co–Co pairs at 2.50 Å, all of the Co–Ti pairs at 2.56 Å, none of the Co–Co pairs at 3.54 Å and none at 3.70 Å)", "energy_meV_per_magnetic_atom": 0}, {"order": "spins opposed in none of the Co–Co pairs at 2.50 Å, none at 3.54 Å and all at 3.70 Å (no moment on Ti)", "energy_meV_per_magnetic_atom": 73}, {"order": "spins opposed in half of the Co–Co pairs at 2.50 Å, half at 3.54 Å and none at 3.70 Å (0.1 μB on Ti)", "energy_meV_per_magnetic_atom": 131}, {"order": "spins opposed in all of the Co–Co pairs at 2.50 Å, none at 3.54 Å and all at 3.70 Å (no moment on Ti and 1.1 μB on Co)", "energy_meV_per_magnetic_atom": 219}]}, "structure": {"cell": {"a": 3.539, "c": 3.692}, "sites": [["Ti", "1a", 0, 0, 0], ["Co", "2e", 0, 0.5, 0.5], ["Ni", "1c", 0.5, 0.5, 0]], "relaxed_in": "r²SCAN", "starting_structure": "a calculated one from the Alexandria database"}, "ground_state": {"method": "r²SCAN", "program": "dft", "energy_above_hull_meV_per_atom": 20}, "notes_on_the_results": {"notes": ["By their coarse meshes of k-points, the list's energies can be several meV off.", "The polarisation is averaged over about 0.1 eV, and is negative since it favours the minority spin.", "This is the lowest state found from nine collinear starts. The list's distances and energies, per Co, are from rougher runs with fewer k-points, on the structure relaxed from parallel spins. Some spins of a parallel start turned over by themselves, so there is no relaxed parallel state to compare with. The list leaves out further states, from +135 up."]}}